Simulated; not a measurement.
{"conductor": "Al3Sc (L12)", "boundary": "Σ3 (112)[1-10] symmetric tilt boundary", "disorientation_deg": 60.0, "guest": "Ti in place of Sc", "series": ["The resistance that guests add to the Σ3 (112)[1-10] symmetric tilt boundary of Al3Sc (L12)", "The resistance that Ti adds to conductors' grain boundaries"], "method": "Landauer transmission at zero bias between two semi-infinite perfect crystals, from plane-wave PAW DFT in our DFT code, in r²SCAN, PBEsol and LAK (the meta-GGA of Lebeda, Aschebrock and Kümmel), all on one structure. The junction's potential comes from a slab of 236 atoms, with about 15 Å or more of each crystal, k-points that span 38 Å or more, a Gaussian smearing of 0.1 eV and no search for lower electronic states. Each crystal's potential comes from a bulk run of its own. The plane waves fade out smoothly around 360 eV in r²SCAN, 330 eV in PBEsol and 570 eV in LAK. The conductance per area, G, is averaged over the electrons' energies at 300 K, with the atoms at rest, and is summed over 470 inequivalent k-points in r²SCAN, which the program refined. With G₁ and G₂ the perfect crystals' ballistic conductances, the specific resistance is 1/G − (1/G₁ + 1/G₂)/2, a formula that takes the arriving electrons' directions to be randomised. 1 fΩ m² is 10⁻¹⁵ Ω m². Those sizes and methods are of the cell with 1.22 guests per nm². The clean boundary has the same cutoffs, in its own repeat.", "structure_found_by": "The clean boundary is flat, ordered and at 0 K. 9,263 trials on interatomic potentials, ranked by the learned potential PET-MAD, proposed its forms, at the crystal's own composition. r²SCAN relaxed the best in a periodic bicrystal, whose boundaries are about 13 Å apart, and this is the lowest that ended soundly, or the simplest that ties with it. It was then set between two perfect crystals at r²SCAN's lattice, which were held at the offset of that bicrystal's grains, and r²SCAN relaxed the 19 Å between them again, in a slab with about 7 Å or more of each. At 0.61 guests per nm², a learned potential proposed the guest's sites, r²SCAN relaxed 7 of them, and the lowest sound one was taken. Each denser cell starts from that site in a smaller repeat, with no new search, so it needn't be the lowest form at its coverage, and whether it would form wasn't calculated. Every cell was relaxed as a bicrystal with guests at one of its two boundaries, whose grains could part and slide, and then between perfect crystals as the clean one was. The guests are an ordered array, and not a random one. The dilute guest had no moment over 0.1 μB, so no cell has spin.", "tests": "On 15 ordered grain boundaries in 11 conductors, 25 Å of each crystal in the slab changed the resistance by at most 0.5%. Relaxing a region about 10 Å thicker around each of those boundaries changed its resistance by at most 2%. As a second code, SIESTA with TBtrans repeated 200 of our smaller ordered boundaries in PBEsol, on the same structures and by the same formula. Of those, 95 had a guest, and 183 were drawn at random. It gave no result on 2 more. Our DFT code's whole resistance differed from SIESTA's by a median 1.3%, and by at most 20%. In seven null tests, in which the guest was the host's own atom in a shaken supercell, the resistance came within 1.5% of the clean boundary's, and our margin for a real change is twice that. Without the refined run, what the guests add in the main method moved by a median 0.2% of the clean boundary's resistance, and by at most 3%, in 51 cells of 19 cases. A null test at copper's coherent twin was then 3.6% off, so without that run the margin is 7% at a boundary that reflects under a tenth.", "lab_check": "We found no usable measurement of what a known amount of an impurity adds to a boundary's resistance. On elemental metals' clean boundaries this method missed its lab check, as in earlier studies, since real polycrystals resisted up to several times as much.", "the_dilute_site": {"about": "In r²SCAN, PBEsol and RPBE, on r²SCAN's structures, scaled to each method's lattice, at a fixed length and at 0 K. A negative energy favours the boundary over the guest's lowest such site in the bulk. In 20 tests, twice the area moved such an energy by about 0.04 eV on average (3 to 6% of the mean size), and by 0.2 eV at most. The lab check above isn't of these energies.", "sort": "in place of Sc", "distance_from_the_boundary's_plane_A": 1.98, "segregation_energy_eV": {"r²SCAN": -0.45, "PBEsol": -0.44, "RPBE": -0.41}}, "by_coverage": [{"guests_per_nm2": 0.61, "guests'_spacing_along_their_rows_and_between_those_A": [13.6, 12.1], "doubts": ["Some of these results are doubtful; see the notes after them."], "results": {"r²SCAN": {"specific_resistance_fOhm_m2": 1.8, "conductance_per_fOhm_m2": 0.2795, "perfect_crystal's_ballistic_conductance_per_fOhm_m2": 0.562, "percent_of_channels_reflected": 50.3, "program's_estimate_of_the_k_sum's_error_in_the_conductance_percent": 0.7}, "PBEsol": {"specific_resistance_fOhm_m2": 1.76, "conductance_per_fOhm_m2": 0.2832, "perfect_crystal's_ballistic_conductance_per_fOhm_m2": 0.564, "percent_of_channels_reflected": 49.8, "program's_estimate_of_the_k_sum's_error_in_the_conductance_percent": 0.8}, "LAK": {"specific_resistance_fOhm_m2": 1.8, "conductance_per_fOhm_m2": 0.2794, "perfect_crystal's_ballistic_conductance_per_fOhm_m2": 0.561, "percent_of_channels_reflected": 50.2, "program's_estimate_of_the_k_sum's_error_in_the_conductance_percent": 0.7}}, "clean_boundary's_specific_resistance_fOhm_m2": {"r²SCAN": 1.78, "PBEsol": 1.74, "LAK": 1.77}, "added_resistance_fOhm_m2": {"r²SCAN": 0.02, "PBEsol": 0.02, "LAK": 0.02}, "added_as_percent_of_the_clean": {"r²SCAN": 1, "PBEsol": 1, "LAK": 1}, "agreement": "The change is within our margin of 3% in every method.", "in_r²SCAN": {"guest's_neighbours_within_1.25_times_its_shortest_bonds_A": {"Al": [2.7, 2.7, 2.71, 2.71, 2.74, 2.78, 2.78, 2.82, 2.86, 2.86, 2.91]}, "widening_over_the_clean_boundary_A": -0.03, "grains'_slide_from_the_start_A": 0.02, "largest_change_in_a_distance_under_3.5_A_from_the_start_A": 0.02, "guest's_Bader_charge_e": 0.86}, "notes_on_the_results": {"doubts": ["In r²SCAN and PBEsol and LAK this cell or the clean one lacks the second, refined self-consistent run, so their difference is less sure.", "In the transmission's longer slab r²SCAN leaves a force of 0.10 eV/Å on a relaxed atom."]}}, {"guests_per_nm2": 1.22, "guests'_spacing_along_their_rows_and_between_those_A": [7.1, 11.6], "doubts": ["Some of these results are doubtful; see the notes after them."], "results": {"r²SCAN": {"specific_resistance_fOhm_m2": 1.81, "conductance_per_fOhm_m2": 0.2784, "perfect_crystal's_ballistic_conductance_per_fOhm_m2": 0.562, "percent_of_channels_reflected": 50.5, "program's_estimate_of_the_k_sum's_error_in_the_conductance_percent": 0.8}, "PBEsol": {"specific_resistance_fOhm_m2": 1.77, "conductance_per_fOhm_m2": 0.2822, "perfect_crystal's_ballistic_conductance_per_fOhm_m2": 0.565, "percent_of_channels_reflected": 50.0, "program's_estimate_of_the_k_sum's_error_in_the_conductance_percent": 0.7}, "LAK": {"specific_resistance_fOhm_m2": 1.81, "conductance_per_fOhm_m2": 0.2782, "perfect_crystal's_ballistic_conductance_per_fOhm_m2": 0.561, "percent_of_channels_reflected": 50.5, "program's_estimate_of_the_k_sum's_error_in_the_conductance_percent": 0.8}}, "clean_boundary's_specific_resistance_fOhm_m2": {"r²SCAN": 1.78, "PBEsol": 1.74, "LAK": 1.77}, "added_resistance_fOhm_m2": {"r²SCAN": 0.04, "PBEsol": 0.04, "LAK": 0.04}, "added_as_percent_of_the_clean": {"r²SCAN": 2, "PBEsol": 2, "LAK": 2}, "agreement": "The change is within our margin of 3% in every method.", "in_r²SCAN": {"guest's_neighbours_within_1.25_times_its_shortest_bonds_A": {"Al": [2.7, 2.7, 2.7, 2.71, 2.75, 2.78, 2.79, 2.82, 2.86, 2.86, 2.91]}, "widening_over_the_clean_boundary_A": -0.06, "grains'_slide_from_the_start_A": 0.07, "largest_change_in_a_distance_under_3.5_A_from_the_start_A": 0.1, "guest's_Bader_charge_e": 0.86}, "notes_on_the_results": {"doubts": ["In r²SCAN and PBEsol and LAK this cell or the clean one lacks the second, refined self-consistent run, so their difference is less sure.", "In the transmission's longer slab r²SCAN leaves a force of 0.10 eV/Å on a relaxed atom."]}}], "the_boundary": {"about": "In r²SCAN, for the clean boundary in the periodic bicrystal. A bond joins unlike atoms within 3.61 Å. An atom is disturbed if its neighbours lie, as a root mean square, over a tenth of the shortest bond from their places in either grain.", "lattice_constants_A": [4.087, 4.087, 4.087], "energy_J_m2": 0.94, "excess_volume_A3_per_A2": 0.29, "repeat's_area_A2": 81.8, "the_boundary's_plane_is": "no mirror or glide plane", "disturbed_atoms_per_nm2": 31.8, "net_bonds_missing_per_nm2": 4.9, "shortest_distances_A": {"bicrystal": {"Al–Al": 2.67, "Al–Sc": 2.76, "Sc–Sc": 3.05}, "bulk": {"Al–Al": 2.89, "Al–Sc": 2.89, "Sc–Sc": 4.09}}}, "structure_at_1.22_guests_per_nm2": {"guest's_place_among_the_atoms_between_counted_from_0": 36, "repeat_in_the_plane_A": [[11.5587, 0.0, 0.0], [0.0, 7.0782, 0.0]], "lower_crystal": {"fills_the_heights_below_A": 3.111, "vectors_A": [[5.7793, 0.0, 0.0], [0.0, 7.0782, 0.0], [-2.8897, 2.3594, 1.6684]], "atoms_A": [["Sc", 5.779, 2.249, 6.031], ["Al", 4.335, 2.249, 8.534], ["Al", 7.224, 2.249, 8.534], ["Al", 5.779, 4.608, 7.699]]}, "atoms_between_A": [["Al", 1.448, 2.251, 3.525], ["Al", 4.329, 2.251, 3.526], ["Al", 7.23, 2.253, 3.526], ["Al", 10.111, 2.254, 3.525], ["Al", -0.001, 6.959, 4.371], ["Al", 5.78, 6.957, 4.366], ["Sc", 8.671, 6.962, 4.356], ["Sc", 2.888, 6.957, 4.357], ["Al", 10.117, 4.612, 5.213], ["Al", 1.438, 4.608, 5.213], ["Al", 4.338, 4.601, 5.21], ["Al", 7.226, 4.605, 5.21], ["Al", 8.674, 2.25, 6.016], ["Al", 2.885, 2.246, 6.007], ["Sc", 5.787, 2.235, 6.025], ["Sc", -0.007, 2.247, 6.024], ["Al", 4.329, 6.939, 6.855], ["Al", 7.24, 6.946, 6.857], ["Al", 1.439, 6.948, 6.87], ["Al", 10.113, 6.953, 6.871], ["Al", -0.003, 4.6, 7.746], ["Al", 5.78, 4.578, 7.739], ["Sc", 2.893, 4.597, 7.763], ["Sc", 8.665, 4.614, 7.772], ["Al", 4.34, 2.208, 8.46], ["Al", 1.426, 2.232, 8.474], ["Al", 7.253, 2.217, 8.489], ["Al", 10.1, 2.237, 8.503], ["Sc", 5.79, 6.923, 9.314], ["Al", 2.906, 6.941, 9.37], ["Sc", -0.009, 6.951, 9.393], ["Al", 8.654, 6.96, 9.401], ["Al", 1.494, 4.689, 10.385], ["Al", 10.012, 4.658, 10.426], ["Al", 4.373, 4.653, 10.495], ["Al", 7.236, 4.624, 10.553], ["Ti", 8.67, 2.248, 10.791], ["Sc", 2.888, 2.271, 10.809], ["Al", 5.81, 2.219, 10.841], ["Al", 11.526, 2.336, 10.906], ["Al", 7.235, 7.028, 11.866], ["Al", 9.98, -0.007, 11.87], ["Al", 4.369, 7.007, 11.875], ["Al", 1.556, -0.021, 11.879], ["Sc", 0.003, 4.896, 12.937], ["Al", 7.208, 2.517, 13.054], ["Al", 4.411, 2.513, 13.087], ["Al", 10.026, 2.437, 13.117], ["Al", 1.477, 2.422, 13.151], ["Al", 5.785, 5.004, 13.599], ["Sc", 8.602, 4.924, 13.604], ["Sc", 2.959, 4.908, 13.607], ["Al", 10.165, 0.115, 14.574], ["Al", 1.396, 0.107, 14.583], ["Al", 7.186, 0.185, 14.605], ["Al", 4.374, 0.182, 14.613], ["Al", 8.658, 2.563, 15.468], ["Al", 2.902, 2.551, 15.477], ["Sc", 5.79, 2.569, 15.496], ["Sc", -0.01, 2.523, 15.493], ["Al", 10.137, 4.92, 16.146], ["Al", 1.422, 4.909, 16.15], ["Al", 7.223, 4.933, 16.209], ["Al", 4.342, 4.925, 16.209], ["Al", 0.001, 0.153, 17.083], ["Al", 5.781, 0.166, 17.09], ["Sc", 8.672, 0.17, 17.105], ["Sc", 2.889, 0.161, 17.106], ["Al", 1.449, 2.527, 17.933], ["Al", 10.113, 2.529, 17.934], ["Al", 4.336, 2.527, 17.943], ["Al", 7.224, 2.53, 17.945], ["Sc", 0.001, 4.889, 18.722], ["Al", 2.888, 4.884, 18.74], ["Al", 8.673, 4.89, 18.741], ["Sc", 5.781, 4.894, 18.739], ["Al", 4.337, 0.162, 19.601], ["Al", 1.445, 0.159, 19.597], ["Al", 10.116, 0.16, 19.598], ["Al", 7.225, 0.163, 19.601], ["Al", 5.781, 2.533, 20.44], ["Al", 0.001, 2.533, 20.434], ["Sc", 8.672, 2.528, 20.425], ["Sc", 2.89, 2.527, 20.426], ["Al", 7.232, 4.894, 21.261], ["Al", 4.33, 4.893, 21.261], ["Al", 1.449, 4.892, 21.259], ["Al", 10.112, 4.893, 21.259], ["Al", 8.671, 0.172, 22.1], ["Al", 2.891, 0.171, 22.101], ["Sc", 0.002, 0.172, 22.097], ["Sc", 5.78, 0.172, 22.098]], "upper_crystal": {"fills_the_heights_above_A": 22.522, "vectors_A": [[-5.7793, 0.0, 0.0], [0.0, -7.0782, 0.0], [2.8897, -2.3594, 1.6684]], "atoms_A": [["Sc", 5.781, 4.899, 18.768], ["Al", 7.226, 4.899, 21.271], ["Al", 4.336, 4.899, 21.271], ["Al", 5.781, 2.539, 20.437]]}}, "run_times": ["r²SCAN relaxation between two leads, in our DFT code (156 atoms): 12 s on one H200.", "r²SCAN relaxation of a bicrystal and its third vector, in our DFT code, 4 runs (120 to 240 atoms): 41 to 263 s each on 32 vCPUs (AMD EPYC 9755, Intel Xeon).", "r²SCAN relaxation between two leads, in our DFT code, 2 runs (156 to 312 atoms): 106 to 566 s each on 32 vCPUs (AMD EPYC, Intel Xeon).", "r²SCAN transmission in our DFT code (472 atoms): 468 s on one H100.", "PBEsol transmission in our DFT code, 2 runs (236 to 472 atoms): 114 to 400 s each on one H100.", "LAK transmission in our DFT code (472 atoms): 3,807 s on one H100.", "r²SCAN transmission in our DFT code, 2 runs (236 atoms): 2,755 to 3,003 s each on 32 vCPUs (AMD EPYC).", "LAK transmission in our DFT code, 2 runs (236 atoms): 2,764 to 4,215 s each on 32 vCPUs (AMD EPYC).", "PBEsol transmission in our DFT code (236 atoms): 2,166 s on 32 vCPUs (Intel Xeon)."]}